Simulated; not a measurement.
{"formula": "Rb3K2CuSb2", "space_group": "R-3m", "property": "refractive index and optical absorption", "method": {"name": "r²SCAN+rVV10 by independent particles, moved to HSE06's gap, without excitons, local fields, phonons or spin–orbit coupling", "program": "dft", "known_error": "In our tests on 54 crystals with direct gaps over 1.2 eV, it missed the refractive index measured below the gap by 3% on average, while Abbe numbers were about a quarter too high, and absorption near the edge was often only half the measured."}, "notes": ["If p, d or f levels of Sb form a band edge, spin–orbit coupling mixes them, which can brighten a weak or forbidden transition, though not one that parity forbids, and can shrink the spread between polarisations.", "The onsets share the error of HSE06's gap. In our tests on 80 compounds of Cu or Ag, HSE06 missed the measured gap by 0.35 eV on average, and was usually too narrow.", "The remaining notes are on the crystal's structure and ground state.", "The gap in r²SCAN+rVV10 is typically 20 to 30% too narrow, by our tests.", "With spin–orbit coupling a gap in r²SCAN+rVV10 is usually too narrow, so it needn't be nearer the real one than the gap without."], "caution": "Some of these results are doubtful; see the notes after them.", "structure": {"cell": {"a": 6.015, "c": 28.089}, "sites": [["Rb", "3a", 0, 0, 0], ["Rb", "6c", 0, 0, 0.1398], ["K", "6c", 0, 0, 0.2843], ["Cu", "3b", 0, 0, 0.5], ["Sb", "6c", 0, 0, 0.4117]], "relaxed_in": "r²SCAN+rVV10", "starting_structure": "a calculated one from the Open Quantum Materials Database"}, "values": {"refractive_index_at_long_wavelengths": 2.49, "electronic_permittivity": 6.22, "refractive_index_at_589_nm": 3.14, "refractive_index_at_589_nm_by_polarisation": {"across c": 2.84, "along c": 3.67}, "birefringence_at_long_wavelengths": 0.371, "birefringence_at_589_nm": 0.83, "abbe_number": null, "onset_of_direct_absorption_at_1_per_μm_eV": 2.19, "onset_above_band_gap_eV": 0.64, "onset_of_direct_absorption_at_10_per_μm_eV": 2.46, "direct_absorption_at_589_nm_per_μm": 0.71, "efficiency_of_an_ideal_solar_cell_0.5_μm_thick_by_direct_absorption_percent": 15.0}, "ground_state": {"method": "r²SCAN+rVV10", "program": "dft", "energy_above_hull_meV_per_atom": 0, "magnetic_order": "none"}, "notes_on_the_results": {"notes": ["Every transition is moved up by 0.21 eV, which makes the least direct gap 1.78 eV, as in HSE06. The band gap in HSE06 is 1.55 eV, and without phonons nothing is absorbed between the two.", "The transition across r²SCAN+rVV10's least direct gap, at Γ, is forbidden or nearly so: its Kane energy 2|p|²/m is under 0.01 eV. The first transition at that point whose mean Kane energy is 1 eV or more lies 0.45 eV higher.", "Direct absorption that is under 1 per μm, but can still matter in a thick piece, begins at the least direct gap of 1.78 eV.", "Some polarisation reaches 1 per μm at 2.11 eV, and at 2.23 eV all of them do, a spread of 0.12 eV. By axis, it is first reached at 2.11 eV across c and 2.23 eV along c.", "Up to 9 eV, the mean ε₂, smoothed by 0.1 eV, has peaks of 9.7 at 2.7 eV and 9.8 at 3.9 eV.", "Light of 589 nm lies above the direct gap, so the index there is the real part of a complex one, which we haven't tested and which can change fast with the wavelength. The mean index rises by 0.9762 from 656 to 486 nm, for an Abbe number of 2.2, which doesn't count, since the crystal absorbs at or near those wavelengths.", "Sunlight (AM1.5G) offers 27.4 mA/cm² above the band gap of 1.55 eV, of which a film 500 nm thick on a mirror, with no reflection at its front, absorbs 13.3 by direct transitions. With only the radiative loss of a perfect absorber with that gap, a film's efficiency would be 15.0%.", "Spin–orbit coupling, which is left out, narrows the least direct gap by 0.15 eV, and may move the onsets by as much. The absorption at 589 nm could then be much stronger."]}, "run_times": {"this_property": ["HSE06 single point with band energies (8 atoms, 49 k-points, bands at 4 k-points): 33 s on 16 vCPUs (Intel Xeon).", "r²SCAN+rVV10 single point with independent-particle optics (8 atoms, 64 k-points, 97 bands, k·p interpolation between the k-points): 53 s on 4 vCPUs (Intel Xeon).", "r²SCAN+rVV10 single point with independent-particle optics (8 atoms, 64 k-points, 1 k-point for the optics, 18 empty bands): 31 s on 4 vCPUs (Intel Xeon).", "Together these used 14 vCPU-minutes."]}}